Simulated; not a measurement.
{"formula": "Ba2MgSi2O7", "space_group": "C2/c", "property": "point defect", "of": {"defect": "Al on Si's site"}, "method": {"name": "HSE06 supercell at one k-point, with the atoms held where r²SCAN left them after a search in PBEsol, and corrected for its size", "program": "VASP 6.6.1, with our DFT code for the band gap and the permittivities, and pydefect 0.10.1 for the correction", "known_error": "Only two deep acceptors' levels were checked, which were 0.06 and 0.13 eV deeper than measured; it binds localised holes less deeply than our study in r²SCAN, by up to 2 eV in the widest gaps."}, "notes": ["Charges from +1 to −1 were calculated, in a supercell of 72 atoms whose images lie 9.6 Å apart. There, at one mean-value k-point, away from Γ, VASP relaxed eleven defect structures with PBEsol, and then, with r²SCAN, the best at each charge that the defect held. A relaxation stops, often at its first step in the second functional, once it is predicted to gain under 4 meV more in the first or 8 meV in the second, and that gain is counted. One that runs out of steps may have up to 50 meV left. The size correction (after Kumagai and Oba) uses a static permittivity of 7.3 to 9.7 by axis.", "This Al has no valence electron left to give once the defect's charge is −1, so at +1 the further holes are on the host's atoms. Only the nearest neighbours are listed, so longer bonds may be left out.", "The remaining notes are on the crystal's structure and ground state.", "The gap in r²SCAN is typically 20 to 30% too narrow, by our tests."], "caution": "Some of these results are doubtful; see the notes after them.", "structure": {"cell": {"a": 8.429, "b": 10.739, "c": 8.463, "beta": 110.77}, "sites": [["Ba", "8f", 0.2264, 0.0437, 0.4742], ["Mg", "4e", 0, 0.7417, 0.25], ["Si", "8f", 0.1145, 0.2835, 0.1367], ["O", "4e", 0, 0.3343, 0.25], ["O", "8f", 0.0291, 0.3523, 0.9551], ["O", "8f", 0.1105, 0.1337, 0.132], ["O", "8f", 0.1983, 0.1567, 0.7673]], "relaxed_in": "r²SCAN", "starting_structure": "a calculated one from the Materials Project"}, "values": {"host_band_gap_eV": 6.25, "stable_charges": [1, 0, -1], "further_charges_may_be_stable": true, "transition_levels": [{"charges": "+1/0", "above_valence_band_eV": 0.74, "below_conduction_band_eV": 5.51}, {"charges": "0/-1", "above_valence_band_eV": 1.11, "below_conduction_band_eV": 5.14}]}, "ground_state": {"method": "r²SCAN", "program": "our DFT code", "energy_above_hull_meV_per_atom": 0, "magnetic_order": "none"}, "notes_on_the_results": {"notes": ["VASP then ran HSE06 on three of the defect's structures and on the perfect cell, with the atoms held. Those are the states that were stable in r²SCAN or might become so, and the hybrid hasn't tested any other charge. The valence-band top is the perfect cell's highest level, moved by r²SCAN's step from its k-point to the true top, and the gap of 6.3 eV is HSE06's by our DFT code.", "As the Fermi level rises through the gap, the defect's charge goes from +1 to 0, then −1. (+1/0) lies 0.74 eV above the valence-band top and 5.51 eV below the conduction-band bottom. (0/−1) lies 1.11 eV above the valence-band top and 5.14 eV below the conduction-band bottom.", "Counting from the valence-band top, the study from r²SCAN's energies, in the same gap, has (0/−1) at 1.86 eV. That study's energy at a charge of 0 isn't plain r²SCAN's, whose self-interaction tends to spread a carrier. The trapped hole's energy is taken from its orbital, as calculated in the same structure without that carrier.", "At a charge of −1, it has 4 O at 1.74 to 1.78 Å, where Si had 4 O at 1.61 to 1.67 Å. At a charge of 0, with one unpaired electron and 90% of the atoms' spin on two O, it has 4 O at 1.70 to 1.78 Å, where Si had 4 O at 1.61 to 1.67 Å. At a charge of +1, it has 4 O at 1.67 to 1.78 Å, where Si had 4 O at 1.61 to 1.67 Å, and lies 0.3 Å off the site, and one O atom has moved 0.8 Å off its site, and two O have formed a bond of 1.56 Å.", "With self-interaction taken out, the study in r²SCAN traps a hole 1.86 eV from the valence-band top, at a charge of 0. Methods can differ by half an eV or more on such a carrier, even on one structure.", "No starting structure put a second hole into the first one's distortion, so a state with two may lie lower than any here, which would deepen its level or add one.", "In the study in r²SCAN, the last hole at a charge of +1 is bound hardly more deeply, if at all, than one that traps itself in the perfect crystal, which gains 0.79 eV with its self-interaction avoided. So it may belong or pass to the host, and that charge may not be stable. HSE06 often makes so wide a gap too narrow, by a few tenths of an eV or, in the widest, by over 2 eV, so levels may lie further from one edge or both than is given, and one just inside the true gap may be missed.", "Another form of this crystal is 1 meV per atom lower, so this one may be unstable to a distortion that this supercell can't hold."]}, "run_times": {"this_property": ["Our DFT code, r²SCAN single point (24 atoms, 30 k-points): 12 s on 4 vCPUs (AMD EPYC).", "Our DFT code, HSE06 single point with band energies (24 atoms, 18 k-points, bands at 1 k-point): 72 s on 16 vCPUs (AMD EPYC).", "Our DFT code, r²SCAN single point with band energies (24 atoms, 63 k-points, bands at 4 k-points): 9 s on 16 vCPUs (AMD EPYC).", "Our DFT code, r²SCAN DFPT Γ-point phonons, permittivity and Born charges with their ground state (24 atoms, 30 k-points, further k-points of its own for the field's response): 49 s on 16 vCPUs (AMD EPYC).", "pydefect, finite-size charge corrections, 17 runs: 2 to 3 s each on 4 vCPUs (AMD EPYC), summing to 40 s.", "Its runs, timed or not, include those on the perfect crystal, and the semilocal search for the defect's structures."]}}